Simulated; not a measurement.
{"formula": "CaNi2Sb2", "space_group": "P4/nmm", "property": "optical response and colour of a metal", "method": {"name": "r²SCAN", "program": "dft", "known_error": "In our tests on 21 metals, its reflectance near 633 nm missed the measured one by 4 percentage points in the median, but by 19 to 28 in copper, TiN and AuAl₂, and in an earlier test by 38 in VN."}, "notes": ["The spectrum is that of independent particles, without local fields or spin–orbit coupling. The free electrons' damping isn't calculated, but taken as 0.1 eV. The transitions between bands are smeared by 0.1 eV, and their lifetimes, which would smooth peaks and dips, are left out.", "A reflectance is a flat surface's at normal incidence, and the colour is that of its mirror reflection in daylight. They and ε are means over polarisations. The film is free-standing and has that mean ε, and the sunlight is AM1.5G. The sphere is far smaller than the wavelength, and a value for a range is a mean over photon energy. The dip is the lowest clear local minimum from 390 to 750 nm, and its place is only rough.", "The lowest plasmon is taken as the first energy at which ε₁ rises through zero with an ε₂ under 2, or under 5 if that zero is sharp. The strongest peak of energy loss can lie far higher. Over 8 eV ε₁ often grazes zero, so the plasmon can be many eV wide, and another zero could have counted. Its energy hasn't been tested against measurement."], "structure": {"origin_choice": 2, "cell": {"a": 4.408, "c": 10.141}, "sites": [["Ca", "2c", 0.25, 0.25, 0.238], ["Ni", "2a", 0.75, 0.25, 0], ["Ni", "2c", 0.25, 0.25, 0.6263], ["Sb", "2b", 0.75, 0.25, 0.5], ["Sb", "2c", 0.25, 0.25, 0.8728]], "relaxed_in": "r²SCAN", "starting_structure": "a calculated one, made by putting other elements into a structure from the Materials Project or the Crystallography Open Database and relaxing it with the learned potential PET-OMat"}, "values": {"unscreened_plasma_energy_of_free_electrons_eV": 4.25, "least_unscreened_plasma_energy_over_polarisations_eV": 3.26, "polarisation_of_plasmon_and_onset": "across c", "lowest_plasmon_eV": 14.91, "interband_onset_eV": null, "reflectance_percent": {"450 nm": 35, "550 nm": 37, "633 nm": 44, "650 nm": 47}, "permittivity_at_633_nm": {"ε1": -1.7, "ε2": 8.5}, "dip_in_reflectance": {"wavelength_nm": 420, "reflectance_percent": 34}, "interband_ε2": {"0.5 eV": 64, "0.75 eV": 38, "1 eV": 24, "1.25 eV": 17, "1.5 eV": 11, "2 eV": 8.3, "3 eV": 8.7, "5 eV": 6.9}, "plasmonic_quality_−ε1/ε2_at_633_nm": 0.2, "colour_CIELAB": {"L*": 68, "a*": 4, "b*": 4, "C*": 6}, "sunlight_absorbed_by_an_opaque_piece_percent": 44, "daylight_through_a_10_nm_film_percent": 45, "width_of_hyperbolic_range_eV": 0.0, "absorption_of_a_small_sphere_in_water_um2_per_um3": {"400 to 700 nm": 22, "700 to 1350 nm": 8.4}, "mean_interband_ε2_from_800_to_2500_nm": 28}, "ground_state": {"method": "r²SCAN", "program": "dft", "energy_above_hull_meV_per_atom": 13, "magnetic_order": "none"}, "notes_on_the_results": {"notes": ["The free electrons' plasma energy is 4.25 eV (4.7 across c and 3.3 along c). The plasmon is given for light polarised across c, where the crystal conducts best. That polarisation's ε₁ first rises through zero at 2.21 eV, but with an ε₂ of 9.5 that is too damped to count as a plasmon. The lowest zero that is sharp, or has little loss, is the plasmon at 14.91 eV.", "Up to 8 eV, the mean ε₂ of the transitions between bands has local peaks of 11 at 3.8 eV and 9.5 at 6.1 eV. For light polarised across c, the ε₂ of the transitions between bands is already over 1 at 0.3 eV, the lowest energy that is looked at, so no onset is given. A clear window, in which it stays under 1 just above the plasmon, is looked for only where the plasmon lies under 5 eV.", "At 633 nm, depending on the polarisation, it reflects 47% across c and 38% along c, a contrast of 8 points by the unrounded values.", "The absorption of a small sphere of it in water has no strong, clear peak between 0.5 and 5 eV, but rises to 66 μm² per μm³ by 5 eV. The sphere's plasmon needs ε₁ near −3.5 and a small ε₂.", "From 5.06 eV to 6.12 eV, ε₁ is negative for one polarisation and positive for another, and that is the widest of several such stretches. But to count as hyperbolic it has to be larger in size than ε₂ in both, and no such range is 0.05 eV wide. Within that stretch it comes nearest at 6.04 eV, where ε is −1.3 + 8.8i across c and 1.5 + 11i along c."]}, "run_times": {"this_property": ["r²SCAN single point with independent-particle optics (10 atoms, 294 k-points, 147-point k-mesh for the optics, 165 bands, k·p interpolation between the k-points): 89 s on 4 vCPUs (AMD EPYC)."]}}